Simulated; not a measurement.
{"formula": "InVSe2", "space_group": "P-6m2", "property": "band gap", "method": {"name": "HSE06, without phonons or spin–orbit coupling", "program": "dft", "known_error": "In our tests HSE06 left no gap in two magnets that are measured to have one of about 1 eV or more."}, "notes": ["The calculation keeps the crystal's symmetry, so it could miss a gap that needs orbitals or charges to order, or atoms to pair.", "The remaining notes are on the crystal's structure and ground state.", "Without a U, r²SCAN can turn an insulating sulfide or selenide with moments into a metal, as r²SCAN did GaV₄S₈ in our tests, though most such metals had no gap in HSE06 either.", "r²SCAN can give a metal moments that are too large, or that the real one lacks, and can choose the wrong order."], "caution": "The crystal's structure or ground state is in some doubt; see the notes after the results.", "values": {"band_gap_eV": 0.0}, "structure": {"cell": {"a": 3.375, "c": 9.164}, "sites": [["In", "1a", 0, 0, 0], ["V", "1d", "1/3", "2/3", 0.5], ["Se", "2g", 0, 0, 0.3305]], "relaxed_in": "r²SCAN", "starting_structure": "a calculated one, made by putting other elements into a structure from the Materials Project or the Crystallography Open Database and relaxing it with the learned potential PET-OMat"}, "ground_state": {"method": "r²SCAN", "program": "dft", "energy_above_hull_meV_per_atom": 180, "band_gap_eV": 0.0, "magnetic_order": "antiferromagnetic"}, "notes_on_the_results": {"notes": ["The remaining notes are on the crystal's structure and ground state.", "In its magnetic order, a distortion strains the crystal by up to 0.4% and shifts atoms by up to 0.03 Å, which is averaged out in the structure that is given."]}, "run_times": {"this_property": ["HSE06 single point with band energies, 2 runs (16 atoms, 60 k-points, bands at 10 k-points, spin-polarised): 3.7 to 3.8 min each on 32 vCPUs (Intel Xeon).", "PBEsol+U single point (16 atoms, 10 k-points, spin-polarised): 60 s on 4 vCPUs (Intel Xeon).", "PBEsol+U search for the lowest filling of the orbitals (16 atoms, 10 k-points, spin-polarised, light settings): 11 min on 4 vCPUs (Intel Xeon).", "PBEsol+U single point, 3 runs (16 atoms, 10 k-points, spin-polarised): 24 to 30 s each on 4 vCPUs (Intel Xeon), summing to 83 s.", "Together these used 4.9 vCPU-hours."]}}